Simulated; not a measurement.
{"formula": "Ca2Ag2Au", "space_group": "C2/m", "property": "plasma frequency and Fermi velocity", "method": {"name": "r²SCAN", "program": "The DFT code and BoltzTraP2 26.3.1", "known_error": "In our tests on 28 metals, its plasma frequencies missed the measured ones by 13% in the median and were mostly too high, most of all in the magnets Fe and FeSn, at 1.7 and 2.6 times the measured."}, "notes": ["BoltzTraP2 interpolated the bands from 2017 irreducible k-points. The sums over the Fermi surface are at 300 K, without spin–orbit coupling. The plasma frequency is Drude's, unscreened. All electrons are taken to have one mean free path λ, which isn't calculated. Correlations that make electrons heavier are left out."], "values": {"plasma_frequency_eV": 3.81, "rms_fermi_velocity_1e5_m_per_s": 5.82, "resistivity_times_mean_free_path_1e-16_ohm_m2": 21.4, "lowest_plasma_frequency_eV": 3.67, "highest_plasma_frequency_eV": 3.91, "resistivity_times_mean_free_path_along_best_axis_1e-16_ohm_m2": 19.6, "resistivity_times_mean_free_path_along_worst_axis_1e-16_ohm_m2": 23.3}, "structure": {"cell": {"a": 10.727, "b": 4.2, "c": 11.587, "beta": 111.38}, "sites": [["Ca", "4i", -0.0003, 0, 0.3334], ["Ca", "4i", 0.1879, 0, 0.1165], ["Ag", "4i", 0.3552, 0, 0.4569], ["Ag", "4i", 0.4683, 0, 0.1066], ["Au", "4i", 0.2968, 0, 0.6836]], "relaxed_in": "r²SCAN", "starting_structure": "a calculated one from the Alexandria database"}, "ground_state": {"method": "r²SCAN", "program": "dft", "energy_above_hull_meV_per_atom": 46, "magnetic_order": "none"}, "notes_on_the_results": {"notes": ["The plasma frequency is 3.91 eV at 5° from [10−1], 3.85 along b and 3.67 along [101], with a root mean square of 3.81. On their own k-mesh, these sums have 0.40 states per eV and atom at the Fermi level.", "The resistivity times λ is 19.6 × 10⁻¹⁶ Ω m² along b, 21.7 at 5° from a and 23.3 at 5° from the normal to the ab plane, with a harmonic mean of 21.4."]}, "run_times": {"this_property": ["r²SCAN single point with band energies, 8 runs (10 atoms, 200 k-points): from 15 s (bands at 85 k-points) to 38 s (bands at 614 k-points) on 16 vCPUs (AMD EPYC), summing to 3.5 min.", "BoltzTraP2, band interpolation and Boltzmann transport, 4 runs (10 atoms, 5 bands): from 5 s (85 irreducible k-points) to 19 s (2,017 irreducible k-points) on 4 vCPUs, summing to 34 s.", "Together these used 59 vCPU-minutes."]}}